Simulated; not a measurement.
{"formula": "AgPbF6", "space_group": "P-1", "property": "magnetic ordering temperature, exchange couplings and magnons", "method": {"name": "r²SCAN fit to collinear orders' energies, with a classical Monte Carlo", "program": "The DFT code and UppASD 6.0.2", "known_error": "Our tests had too few crystals with such spins to give its error."}, "notes": ["The couplings are from the energies of collinear orders, with the relaxed crystal held. 20 runs were made, in cells of up to 32 atoms. The k-meshes have 24 to 48 points.", "The magnons are from linear spin-wave theory without anisotropy.", "The Curie–Weiss temperature is much rougher than an ordering temperature, and can have the wrong sign where couplings compete.", "A coupling's neighbours are the number of such pairs that an atom of its first site has, on average.", "With the same couplings, quantum spins S would have mean-field and Curie–Weiss temperatures (S + 1)/S times as large as these classical ones.", "The values leave out spin–orbit coupling.", "The remaining notes are on the crystal's structure and ground state.", "r²SCAN can choose the wrong magnetic order, or give one to a crystal that really has none."], "caution": "The crystal's structure or ground state is in some doubt; see the notes after the results.", "values": {"neel_temperature_K": 11, "mean_field_temperature_K": 19, "curie_weiss_temperature_K": -7.4, "model_keeps_the_order": true, "magnon_bandwidth_meV": 13, "fastest_magnon_speed_km_per_s": 6.4, "slowest_magnon_speed_km_per_s": 0.95, "mean_spins_with_what_they_induce_μB": {"Ag": 1.0}, "chief_couplings": [{"pair": "Ag–Ag", "distance_Å": 5.19, "neighbours": 2, "spins": "parallel", "J_meV": 0.37}, {"pair": "Ag–Ag", "distance_Å": 5.22, "neighbours": 2, "spins": "opposed", "J_meV": -0.51}, {"pair": "Ag–Ag", "distance_Å": 5.32, "neighbours": 2, "spins": "opposed", "J_meV": 0.15}, {"pair": "Ag–Ag", "distance_Å": 5.78, "neighbours": 2, "spins": "opposed", "J_meV": -1.83}, {"pair": "Ag–Ag", "distance_Å": 5.99, "neighbours": 2, "spins": "opposed", "J_meV": 0.45}, {"pair": "Ag–Ag", "distance_Å": 6.19, "neighbours": 2, "spins": "parallel", "J_meV": 0.47}, {"pair": "Ag–Ag", "distance_Å": 7.72, "neighbours": 2, "spins": "parallel", "J_meV": -0.06}]}, "structure": {"cell": {"a": 5.189, "b": 5.221, "c": 5.785, "alpha": 88.93, "beta": 65.84, "gamma": 61.49}, "sites": [["Ag", "1a", 0, 0, 0], ["Pb", "1g", 0, 0.5, 0.5], ["F", "2i", 0.1368, 0.1096, 0.2613], ["F", "2i", 0.1702, 0.2424, 0.7484], ["F", "2i", 0.4539, 0.4332, 0.2724]], "relaxed_in": "r²SCAN", "starting_structure": "a calculated one from the Materials Project"}, "ground_state": {"method": "r²SCAN", "program": "dft", "energy_above_hull_meV_per_atom": 2, "magnetic_order": "antiferromagnetic"}, "notes_on_the_results": {"notes": ["They are fitted to E = −Σ J e·e over pairs of unit vectors, so a positive J favours parallel spins. There are 7 couplings, out to 7.7 Å, which take in those of longer bonds. The fit misses the energies by 0.02 meV per spin, where those energies span 6.3 meV per spin. Divalent silver is like divalent copper, for which KCuF₃ came out over four times too warm, and it has hardly been tested here.", "All of one atom's couplings add up to: Ag +5.01 meV. In such a sum each counts as positive where it favours this order. In the model, parallel spins lie 3.5 meV per spin above this order, with the structure held.", "In the model this order is stable against every small turn, so no spiral, canting or other order lies lower.", "The remaining notes are on the crystal's structure and ground state.", "Without a U, the gap in r²SCAN of a compound with moments on an open d shell can be several times too narrow."]}, "run_times": {"this_property": ["r²SCAN single point, 18 runs (spin-polarised): from 5 s (16 atoms, 40 k-points) to 19 s (32 atoms, 24 k-points) on 16 vCPUs (Intel Xeon), summing to 3.4 min.", "r²SCAN single point, 2 runs (16 atoms, 36 k-points, spin-polarised): 27 to 31 s each on 4 vCPUs (Intel Xeon).", "UppASD, classical Heisenberg Monte Carlo temperature scan with the model's ground state and spin waves (2 spins and 14 couplings per cell, supercells of some thousands of spins): 39 s on 16 vCPUs (AMD EPYC).", "Together these used 69 vCPU-minutes."]}}